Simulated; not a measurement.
{"material": "Al3Ni", "space_group": "Pnma (62)", "method": "Plane-wave PAW DFT in our DFT code, on a perfect, fully ordered crystal, which may really be disordered, or stable only at another pressure or temperature. The main method, r²SCAN, relaxed it at 0 K within its space group, and searched its primitive cell for a lower electronic or magnetic state. Its Fermi surface is in r²SCAN, PBEsol, LAK (the meta-GGA of Lebeda, Aschebrock and Kümmel) and HSE06, all from that structure and any moments, with no further search. Spin–orbit coupling is left out unless it's named. The interpolated bands were cut into sheets at a row of energies, for a thermal mean at 295 K, and Chambers's formula was summed over the electrons' semiclassical orbits on them, without magnetic breakdown. Except in any section on phonons, the scattering isn't calculated. Every state is assumed to have either the same mean free path λ or the same relaxation time, whose size then cancels from the weak-field Hall coefficient. In r²SCAN, PBEsol, LAK and HSE06 the sheets are the program's coarser ones, since the run with the usual ones failed. The Hall tensors for assumed scattering in r²SCAN, PBEsol, LAK and HSE06, at 295 K, and any bands' parts of them, come instead from further runs, in which our own code summed the weak-field limit of Chambers's formula over the sheets' triangles, with no orbits. Those sheets were cut at the usual accuracy, though in PBEsol, LAK and HSE06 without the program's optional refinement.", "definitions": "The Hall tensor R is that of E = (R B) × J, and is negative for electrons. Its mean is a third of its trace. The Hall density is 1/|eR|, from that mean, and counts the carriers only for a single round pocket. ρλ is the resistivity times an equal path, and its mean is that of the mean conductivity. The Hall mobility is the size of the mean R over the mean resistivity, so in an anisotropic metal it mixes directions. It's left out where the anisotropy is extreme, or puts it above the mobility for every choice of axes. The ballistic conductance is per area of the named plane. x lies along a, y in the plane of a and b, and z at right angles to both.", "tests": "Our tests, as shares of a Hall tensor's largest component (or of 0.5e-10 m³/C, if that is more), for assumed scattering: in the main method, finer meshes and sheets moved about 4,000 metals' tensors at 0 K by a median 0.3%, about one in 100 by over 10%, and the worst by 56%. Our own sum over the triangles stands in for the orbits where the usual sheets failed, where ρλ differs over tenfold between directions, or where the tensors at 0 and 295 K lie very far apart. In PBEsol, VASP with BoltzTraP2 repeated 131 cells of up to 8 atoms within a median 2.5% for equal paths and 5% for equal times, though a tenth were over about 20% off, and the worst 73%. The finer settings moved the mean transverse magnetoresistance at 100 T nm by a median 0.3% of itself and up to 20%, where it's over 0.001%. HSE06's k-mesh is twice as coarse as the others', and neither it nor the phonons' meshes were tested.", "lab_check": "Our Hall coefficients missed their lab check, which was fixed beforehand for equal paths. In 15 nonmagnetic compounds at room temperature, two of them silicides and none an aluminide, the main method's differed from the measured ones by a median 59%, with one sign wrong, and 5 of 14 elements' signs were wrong too. For equal times the compounds' differed by 57%, with no sign wrong. With the phonons' own scattering they differed by 39%, with no sign wrong, in the 14 that gave a value. Most of the measurements are of films or were read off figures, and three doubtful ones were left out. Other studies of three of our worst misses, which we looked for only afterwards, differ from those used by up to tenfold and lie nearer to ours, so these figures may overstate our errors up to twofold.", "series": ["The Al–Ni system: Hall coefficients"], "doubts": ["Some of these results are doubtful; see the notes after them."], "with_the_phonons'_scattering": "Its phonons weren't calculated, so its stability is unchecked too.", "Hall_coefficient_at_295_K_for_assumed_scattering_1e-10_m3_C": {"r²SCAN": {"equal_mean_free_paths": {"field along a": 6.84, "field along b": 1.89, "field along c": 3.25, "mean": 3.99}, "equal_relaxation_times": {"field along a": 4.06, "field along b": -2.63, "field along c": 0.471, "mean": 0.633}}, "PBEsol": {"equal_mean_free_paths": {"field along a": 6.35, "field along b": 1.63, "field along c": 3.25, "mean": 3.74}, "equal_relaxation_times": {"field along a": 3.9, "field along b": -2.33, "field along c": 0.505, "mean": 0.692}}, "LAK": {"equal_mean_free_paths": {"field along a": 6.87, "field along b": 1.82, "field along c": 3.25, "mean": 3.98}, "equal_relaxation_times": {"field along a": 4.06, "field along b": -2.79, "field along c": 0.505, "mean": 0.592}}, "HSE06": {"equal_mean_free_paths": {"field along a": 6.98, "field along b": 1.97, "field along c": 3.31, "mean": 4.08}, "equal_relaxation_times": {"field along a": 3.93, "field along b": -2.77, "field along c": 0.502, "mean": 0.556}}}, "its_mean_for_equal_paths": {"sign": "All 4 methods with a value have it positive, though they share that assumption.", "range_across_methods_1e-10_m3_C": 0.34, "as_percent_of_their_mean_size": 8.6}, "from_that_mean": {"r²SCAN": {"sign": "as of holes", "Hall_density_1e22_per_cm3": 1.56, "Hall_density_per_atom": 0.224, "Hall_mobility_for_each_nm_of_path_cm2_V_s": 2.62}, "PBEsol": {"sign": "as of holes", "Hall_density_1e22_per_cm3": 1.67, "Hall_density_per_atom": 0.239, "Hall_mobility_for_each_nm_of_path_cm2_V_s": 2.53}, "LAK": {"sign": "as of holes", "Hall_density_1e22_per_cm3": 1.57, "Hall_density_per_atom": 0.225, "Hall_mobility_for_each_nm_of_path_cm2_V_s": 2.58}, "HSE06": {"sign": "as of holes", "Hall_density_1e22_per_cm3": 1.53, "Hall_density_per_atom": 0.219, "Hall_mobility_for_each_nm_of_path_cm2_V_s": 2.7}}, "by_band_in_r²SCAN_for_equal_paths": {"about": "The bands near the Fermi level, upwards in energy, but for those with next to no part. Two that a screw axis sticks together on a face of the zone count as one.", "bands": [{"percent_of_the_conductivity": 0.0, "part_of_the_mean_Hall_coefficient_1e-10_m3_C": 0.029}, {"percent_of_the_conductivity": 61.2, "part_of_the_mean_Hall_coefficient_1e-10_m3_C": 6.66}, {"percent_of_the_conductivity": 38.8, "part_of_the_mean_Hall_coefficient_1e-10_m3_C": -2.7}]}, "magnetoresistance": {"about": "The rise of the resistivity in a field, in % and to no finer than 0.001, for equal paths. It depends only on the field times the path. A mean is over fields and currents along x, y and z. These values have no lab check.", "transverse_mean": {"r²SCAN": {"100 T nm": 2.6, "1000 T nm": 57.0}, "PBEsol": {"100 T nm": 2.9, "1000 T nm": 59.0}, "LAK": {"100 T nm": 2.5, "1000 T nm": 56.0}, "HSE06": {"100 T nm": 2.6, "1000 T nm": 57.0}}, "longitudinal_mean": {"r²SCAN": {"100 T nm": 1.7, "1000 T nm": 26.0}, "PBEsol": {"100 T nm": 1.8, "1000 T nm": 27.0}, "LAK": {"100 T nm": 1.6, "1000 T nm": 25.0}, "HSE06": {"100 T nm": 1.7, "1000 T nm": 26.0}}, "in_r²SCAN_at_100_T_nm": {"field along x": {"current along x": 2.1, "current along y": 4.8, "current along z": 2.7}, "field along y": {"current along x": 2.0, "current along y": 2.0, "current along z": 1.7}, "field along z": {"current along x": 1.7, "current along y": 2.9, "current along z": 1.0}}}, "Fermi_surface": {"r²SCAN": {"rho_lambda_1e-16_ohm_m2": {"along a": 18.2, "along b": 12.5, "along c": 16.0, "mean": 15.2}, "mean_speed_1e5_m_s": 7.57, "ballistic_conductance_1e15_S_m2": {"(001)": 0.481, "(100)": 0.431, "(010)": 0.543, "(110)": 0.497, "(101)": 0.463, "(011)": 0.495, "(111)": 0.487}}, "PBEsol": {"rho_lambda_1e-16_ohm_m2": {"along a": 18.0, "along b": 12.1, "along c": 15.6, "mean": 14.8}, "mean_speed_1e5_m_s": 7.32, "ballistic_conductance_1e15_S_m2": {"(001)": 0.494, "(100)": 0.439, "(010)": 0.562, "(110)": 0.507, "(101)": 0.475, "(011)": 0.509, "(111)": 0.501}}, "LAK": {"rho_lambda_1e-16_ohm_m2": {"along a": 18.4, "along b": 12.7, "along c": 16.3, "mean": 15.4}, "mean_speed_1e5_m_s": 7.5, "ballistic_conductance_1e15_S_m2": {"(001)": 0.475, "(100)": 0.426, "(010)": 0.537, "(110)": 0.492, "(101)": 0.458, "(011)": 0.488, "(111)": 0.48}}, "HSE06": {"rho_lambda_1e-16_ohm_m2": {"along a": 18.3, "along b": 12.4, "along c": 15.8, "mean": 15.1}, "mean_speed_1e5_m_s": 8.69, "ballistic_conductance_1e15_S_m2": {"(001)": 0.486, "(100)": 0.432, "(010)": 0.547, "(110)": 0.497, "(101)": 0.467, "(011)": 0.5, "(111)": 0.491}}}, "at_0_K": {"Hall_coefficient_1e-10_m3_C": {"r²SCAN": {"equal_mean_free_paths": {"field along a": 7.66, "field along b": 2.92, "field along c": 3.58, "mean": 4.72}, "equal_relaxation_times": {"field along a": 4.2, "field along b": -2.42, "field along c": 0.477, "mean": 0.755}}}, "largest_change_of_a_component_with_finer_meshes_and_sheets_in_r²SCAN": {"equal_mean_free_paths": {"1e-10_m3_C": 0.007, "percent_of_the_largest_component": 0.1}, "equal_relaxation_times": {"1e-10_m3_C": 0.003, "percent_of_the_largest_component": 0.1}}}, "copper_calculated_likewise": {"Hall_coefficient_at_295_K_1e-10_m3_C": {"with_the_phonons'_scattering": {"r²SCAN": -0.399, "PBEsol": -0.389, "RPBE": -0.477}, "equal_mean_free_paths": {"r²SCAN": -0.357, "PBEsol": -0.358, "LAK": -0.35, "HSE06": -0.375}, "equal_relaxation_times": {"r²SCAN": -0.452, "PBEsol": -0.453, "LAK": -0.444, "HSE06": -0.472}}, "transverse_magnetoresistance_at_100_T_nm_percent": {"r²SCAN": 0.027, "PBEsol": 0.027, "LAK": 0.027, "HSE06": 0.028}}, "structure_in_r²SCAN": {"conventional_cell": {"lengths_A": [6.5829, 7.3076, 4.7676], "angles_deg": [90.0, 90.0, 90.0]}, "primitive_vectors_A": [[6.5829, 0.0, 0.0], [0.0, 7.3076, 0.0], [0.0, 0.0, 4.7676]], "fractional_sites": [["Al", 0.0093, 0.25, 0.916], ["Al", 0.1707, 0.4435, 0.3653], ["Al", 0.1707, 0.0565, 0.3653], ["Al", 0.3293, 0.5565, 0.8653], ["Al", 0.6707, 0.4435, 0.1347], ["Al", 0.8293, 0.9435, 0.6347], ["Al", 0.6707, 0.0565, 0.1347], ["Al", 0.8293, 0.5565, 0.6347], ["Al", 0.3293, 0.9435, 0.8653], ["Al", 0.5093, 0.25, 0.584], ["Al", 0.9907, 0.75, 0.084], ["Al", 0.4907, 0.75, 0.416], ["Ni", 0.8702, 0.25, 0.4439], ["Ni", 0.3702, 0.25, 0.0561], ["Ni", 0.1298, 0.75, 0.5561], ["Ni", 0.6298, 0.75, 0.9439]]}, "notes_on_the_results": {"doubts": ["In HSE06 the program warned of a possible lower state, with a gap or unpaired spins, though true metals can get that warning too. None was searched for.", "For a field along at least one axis, the Hall coefficient's sign depends on the scattering."]}, "run_times": ["r²SCAN relaxation of the crystal, with a search for lower electronic states, in our DFT code (16 atoms): 217 s on 16 vCPUs (AMD EPYC).", "r²SCAN Fermi sheets at 295 K, with their orbits in a magnetic field, in our DFT code, in which at least one calculation stopped for want of memory: 162 s on 16 vCPUs (Intel Xeon).", "r²SCAN Fermi sheets at 295 K, with their orbits in a magnetic field, in our DFT code (16 atoms): 129 s on 16 vCPUs (AMD EPYC).", "r²SCAN Fermi sheets at 0 K, with their orbits in a magnetic field, in our DFT code, 2 runs (16 atoms): 64 to 190 s each on 16 vCPUs (AMD EPYC, Intel Xeon).", "PBEsol Fermi sheets at 295 K, with their orbits in a magnetic field, in our DFT code, in which at least one calculation stopped for want of memory: 138 s on 16 vCPUs (Intel Xeon).", "PBEsol Fermi sheets at 295 K, with their orbits in a magnetic field, in our DFT code (16 atoms): 116 s on 16 vCPUs (AMD EPYC).", "LAK Fermi sheets at 295 K, with their orbits in a magnetic field, in our DFT code, in which at least one calculation stopped for want of memory: 183 s on 16 vCPUs (Intel Xeon).", "LAK Fermi sheets at 295 K, with their orbits in a magnetic field, in our DFT code (16 atoms): 57 s on 16 vCPUs (AMD EPYC 9R45).", "HSE06 Fermi sheets at 295 K, with their orbits in a magnetic field, in our DFT code, in which at least one calculation stopped for want of memory: 136 s on 16 vCPUs (AMD EPYC 9R45).", "HSE06 Fermi sheets at 295 K, with their orbits in a magnetic field, in our DFT code (16 atoms): 134 s on 16 vCPUs (Intel Xeon).", "r²SCAN Fermi sheets at 295 K, for the sum over their triangles, in our DFT code (16 atoms): 918 s on 16 vCPUs (AMD EPYC 9755).", "PBEsol Fermi sheets at 295 K, for the sum over their triangles, in our DFT code (16 atoms): 145 s on 16 vCPUs (Intel Xeon).", "LAK Fermi sheets at 295 K, for the sum over their triangles, in our DFT code (16 atoms): 129 s on 16 vCPUs (AMD EPYC).", "HSE06 Fermi sheets at 295 K, for the sum over their triangles, in our DFT code (16 atoms): 101 s on 16 vCPUs (AMD EPYC)."]}